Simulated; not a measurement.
{"formula": "RbBi2", "space_group": "Fd-3m", "property": "sound speeds, the Debye temperature, and rough estimates of the thermal conductivity", "method": {"name": "Christoffel's equation for sound, starting from the crystal as relaxed in optB86b-vdW", "program": "VASP 6.6.1", "run_in": "optB86b-vdW", "by_quantity": ["Debye temperature, longitudinal speed of sound, transverse speed of sound: optB86b-vdW, from the elastic constants"], "in_general": "The elastic constants, from strained cells in the ground state's own method, give the speeds and the Debye temperature. Cahill's model gives the conductivity of a glass, and Slack's formula a rough one for the crystal, with no scattering calculated and the anharmonicity guessed from Poisson's ratio. In our test on 51 measured crystals, with r²SCAN's elastic constants, Slack's was typically off by a factor of 2.6, either way. The ground state's own program gives the stresses. Our own scripts fit the elastic constants to them, and apply the published formulas."}, "structure": {"origin_choice": 2, "cell": {"a": 9.554}, "sites": [["Rb", "8a", 0.125, 0.125, 0.125], ["Bi", "16d", 0.5, 0.5, 0.5]], "relaxed_in": "optB86b-vdW", "starting_structure": "a calculated one from the Materials Project"}, "values": {"longitudinal_sound_speed_of_a_polycrystal_in_km/s": 2.48, "shear_sound_speed_of_a_polycrystal_in_km/s": 1.19, "Debye_mean_of_the_sound_speeds_in_km/s": 1.33, "highest_sound_speed_in_any_direction_in_km/s": 2.49, "lowest_sound_speed_in_any_direction_in_km/s": 1.17, "acoustic_impedance_of_a_polycrystal_in_MRayl": 19.0, "Debye_temperature_from_the_elastic_constants_in_K": 120, "least_lattice_thermal_conductivity_at_300_K_by_Cahill's_model_in_W/(m_K)": 0.24, "lattice_thermal_conductivity_at_300_K_by_Slack's_formula_in_W/(m_K)": null}, "notes_on_the_results": {"notes": ["Sound, from the elastic constants by VASP's optB86b-vdW: in a polycrystal 2.48 km/s lengthwise and 1.19 in shear, from a bulk modulus of 32.8 GPa, a shear modulus of 10.8 GPa and a density of 7.67 g/cm³. Its acoustic impedance is 19.0 MRayl.", "The three waves' speeds in km/s are 2.49, 1.17 and 1.17 along a. Over all directions they range from 1.17 to 2.49.", "Debye temperature: 120 K, from a mean speed of 1.33 km/s, which is over the single crystal's directions and weights the slowest waves most.", "Cahill's model gives 0.24 W/(m K) at 300 K for the conductivity that its lattice would have as a glass, which is roughly the least that it could have.", "In optB86b-vdW it is a metal, whose electrons carry and scatter heat, so Slack's estimate is left out."]}, "run_times": {"this_calculation": ["The learned potential PET-OMat, finite-difference Hessian to precondition DFT's relaxation, 2 runs (6 atoms): 9 to 10 s each on 4 vCPUs (AMD EPYC).", "VASP, optB86b-vdW relaxation in a fixed cell for the elastic constants, 2 runs (6 atoms, 10×10×10 k-mesh, 2 steps): 11 to 12 min each on 16 vCPUs (AMD EPYC).", "Together these used 6.3 vCPU-hours."]}}